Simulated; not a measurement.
{"property": "how strain changes a hop's barrier", "host": "fluorite-type CaF2", "formula": "CaF2", "defect": "an interstitial Ni", "symbol": "Ni_i", "method": "Plane-wave PAW DFT, in a supercell of 120 sites with one k-point away from Γ, Gaussian smearing of 0.01 eV and no symmetry, at 0 K and without vibrations, dispersion or spin–orbit coupling. The starts are the lowest form and the highest saddle of the lowest path for long-range travel that a search with elastic bands had found in r²SCAN, without strain and with an older build. r²SCAN relaxed the atoms to 0.005 eV/Å without strain, and to 0.01 at each strain of the series. The saddle, to twice those forces, came from a minimum-mode search that tested its curvature and order once but not its ends, and was mostly followed by relaxations across that mode and our own Newton steps along it. HSE06 and PBEsol each moved the atoms again, without strain. Each method has its own lattice and elastic constants, and its cutoff's middle is 570 eV in r²SCAN, 510 eV in HSE06 and 510 eV in PBEsol. Each relaxed cell was searched for lower electronic states, with an open shell's net spin held. A strained one starts from the unstrained structure and magnetic order, so another form may come lower under strain. Dipoles come from the stress less the perfect supercell's, averaged over the defect's own symmetry. Charged formation energies have Kumagai and Oba's correction, with r²SCAN's static permittivity and its slope in the strain. Their dipoles take the band edge's own slope, in place of the program's estimated offset. A barrier is a plain difference of energies.", "known_error": "This kind missed its check against measurements. The main methods missed five measured migration volumes, all small, by 93% of their mean size on average. Only one was in a host with a gap, germanium, where r²SCAN has the right sign but over twice the size. No saddle's anisotropy was checked. A migration volume can depend on the supercell's size, mostly in oxides and Ge. In r²SCAN a larger supercell changed 13 of 77 migration volumes by over 10% and 0.5 Å³, with a median of 19% among those. Ten of them were among the 32 in oxides, and two among the five in Ge.", "definitions": "Strain and stress are positive in tension. The conventional cell's a lies along x and its b in the plane of x and y, and tensors are listed as xx, yy, zz, yz, xz and xy. The elastic dipole is minus the formation energy's slope in the strain, with the atoms' chemical potentials fixed. The relaxation volume is that energy's slope in the pressure, where 1 Å³ is 6.24 meV/GPa. It's the crystal's change of volume at a fixed number of sites. An atom's listed neighbours are only its nearest, and may leave out bonds that are over about a tenth longer. A charged defect's values depend on where its electrons go, and have the Fermi level tied to the valence band's top unless they name the conduction band. Where a strain splits either edge, dipoles and slopes take its mean. The barrier is the saddle's energy over the lowest form's, which needn't lie beside it, and leaves out the defect's formation. The migration dipole is the saddle's less the mean over the lowest form's orientations, and a positive migration volume means that pressure raises the barrier. Under biaxial strain the crystal is a film on the named plane with a free face, and under uniaxial stress a bar along the named direction with free sides, both by linear elasticity. Slopes are for the printed orientation under each equivalent plane or direction. The series takes at each sign the one that lowers the energy most, as if the defect could turn, and does so for the form and the saddle separately, so it gives the easiest copy of this hop, which needn't be enough for long-range travel. The barrier's slopes hold only while a strain splits the lowest form's orientations by less than kT.", "notes": ["Another form lay within 0.15 eV of the lowest, and could fall below it under strain.", "This charge needn't be the stable one at a given Fermi level.", "All the methods share a supercell and k-point that needn't have the host's symmetry. Where an unpaired electron has nearly equal orbitals to choose from, that can pick one or turn the dipole."], "host_crystal": {"space_group": "Fm-3m", "a_b_c_Å": {"r²SCAN": [5.438, 5.438, 5.438], "HSE06": [5.468, 5.468, 5.468], "PBEsol": [5.42, 5.42, 5.42]}, "volume_per_atom_Å3": {"r²SCAN": 13.4, "HSE06": 13.62, "PBEsol": 13.27}, "bulk_modulus_GPa": {"r²SCAN": 89, "HSE06": 83, "PBEsol": 86}, "elastic_constants_in_r²SCAN_GPa": {"C11": 172, "C12": 48, "C44": 35}, "band_gap_eV": {"r²SCAN": 8.03, "HSE06": 9.34, "PBEsol": 7.24}, "gap_under_pressure_meV_per_GPa": {"r²SCAN": 67.1, "HSE06": 76.0, "PBEsol": 67.5}}, "lowest_form": {"charge": 2, "net_spin_μB": 2, "structure_in_r²SCAN": {"point_group_within_0.04_Å": "-3m", "in_words": "One Ni lies between the sites, with 6 F at 2.06 Å and 6 Ca at 2.94 Å. The host's other largest moves are F by 0.33 Å, F by 0.33 Å, F by 0.33 Å and F by 0.33 Å. The largest moments, in μB, are 1.71 on Ni.", "nearest_atoms_Å": ["Ni 0.00 0.00 0.00", "F 1.09 -1.24 -1.24", "F 1.24 1.24 -1.08", "F 1.24 -1.08 1.24", "F -1.24 1.08 -1.24", "F -1.09 1.24 1.24", "F -1.24 -1.24 1.08", "Ca 0.07 0.08 2.94", "Ca -0.07 -0.08 -2.94", "Ca 2.93 0.08 0.08", "Ca -0.07 -2.94 -0.08", "Ca -2.93 -0.08 -0.08", "Ca 0.07 2.94 0.08"]}, "Bader_charges_and_volumes_in_r²SCAN": "Ni +1.39 e and 8.4 Å³; the perfect host's Ca +1.69 e and 11.3 Å³; the perfect host's F -0.85 e and 14.4 Å³", "elastic_dipole_eV": {"r²SCAN": [10.4, 10.4, 10.4, 2.5, 2.5, 2.5], "HSE06": [10.9, 10.9, 10.9, 2.8, 2.8, 2.8], "PBEsol": [10.4, 10.4, 10.4, 2.4, 2.4, 2.4]}, "relaxation_volume_Å3": {"r²SCAN": 18.6, "HSE06": 21.0, "PBEsol": 19.3}, "relaxation_volume_with_the_Fermi_level_at_the_conduction_band_Å3": {"r²SCAN": 40.1, "HSE06": 45.4, "PBEsol": 40.9}}, "saddle": {"charge": 2, "net_spin_μB": 2, "structure_in_r²SCAN": {"point_group_within_0.04_Å": "1", "in_words": "One Ni lies between the sites, with 5 F at 1.88 to 2.12 Å and 1 Ca at 2.56 Å. One F lies between the sites, with 1 Ni at 2.12 Å, 1 Ca at 2.17 Å, 1 Ca at 2.35 Å and 1 F at 2.46 Å. One F has 1 Ni at 1.88 Å and 3 Ca at 2.27 to 2.38 Å, and lies 0.89 Å from a site of F, which in the perfect crystal has 4 neighbours at a mean 2.35 Å. A site of F, which in the perfect crystal has 4 neighbours at a mean 2.35 Å, is empty, with 4 Ca at 2.46 to 2.57 Å from its middle. The host's other largest moves are F by 1.02 Å, Ca by 0.80 Å, F by 0.51 Å and Ca by 0.49 Å. The largest moments, in μB, are 1.71 on Ni.", "nearest_atoms_Å": ["F 1.51 0.53 0.64", "Ni 1.13 -0.57 -0.84", "F -0.77 -0.05 -0.05", "F 0.44 -0.07 -2.54", "F 0.95 -2.20 0.17", "F 2.80 -0.25 -1.88", "Ca -1.10 -1.63 -1.51", "Ca 2.42 1.86 -0.96", "Ca 2.41 -1.24 1.82", "Ca -0.41 1.51 1.66", "Ca -3.29 -1.35 1.66", "Ca -3.31 1.52 -1.23", "F -2.16 -2.94 -2.75"]}, "Bader_charges_and_volumes_in_r²SCAN": "Ni +1.38 e and 9.2 Å³; F -0.80 e and 15.2 Å³; F -0.77 e and 11.5 Å³", "elastic_dipole_eV": {"r²SCAN": [20.2, 15.7, 15.9, 0.3, 5.8, 5.0], "HSE06": [20.8, 15.8, 15.7, -0.1, 5.7, 4.7], "PBEsol": [19.6, 15.4, 15.7, 0.2, 5.1, 4.5]}, "relaxation_volume_Å3": {"r²SCAN": 30.9, "HSE06": 33.5, "PBEsol": 31.3}, "relaxation_volume_with_the_Fermi_level_at_the_conduction_band_Å3": {"r²SCAN": 52.5, "HSE06": 57.9, "PBEsol": 53.0}}, "hop": {"largest_moves_between_its_ends": "Ni by (-1.4, 1.4, 0.0) Å, F by (0.8, 0.1, -0.5) Å and F by (-0.1, -0.8, 0.5) Å", "barrier_eV": {"r²SCAN": 2.23, "HSE06": 2.05, "PBEsol": 2.06}, "migration_dipole_eV": {"r²SCAN": [9.9, 5.4, 5.6, 0.3, 5.8, 5.0], "HSE06": [9.9, 5.0, 4.8, -0.1, 5.7, 4.7], "PBEsol": [9.3, 5.0, 5.3, 0.2, 5.1, 4.5]}, "migration_volume_Å3": {"r²SCAN": 12.5, "HSE06": 12.6, "PBEsol": 12.2}, "slopes_of_the_barrier": {"meV_per_%_of_biaxial_strain": {"(0 0 1)": {"r²SCAN": -121, "HSE06": -124, "PBEsol": -113}, "(0 1 0)": {"r²SCAN": -125, "HSE06": -122, "PBEsol": -118}, "(1 0 0)": {"r²SCAN": -54, "HSE06": -46, "PBEsol": -52}}, "meV_per_%_of_strain_under_uniaxial_stress": {"[1 1 0]": {"r²SCAN": -105, "HSE06": -102, "PBEsol": -96}, "[1 -1 0]": {"r²SCAN": 41, "HSE06": 37, "PBEsol": 38}, "[1 0 -1]": {"r²SCAN": 51, "HSE06": 53, "PBEsol": 46}, "[0 1 1]": {"r²SCAN": -19, "HSE06": -11, "PBEsol": -16}, "[1 0 1]": {"r²SCAN": -118, "HSE06": -116, "PBEsol": -107}, "[0 1 -1]": {"r²SCAN": -9, "HSE06": -13, "PBEsol": -11}}}, "classical_rates_with_an_assumed_prefactor_of_1e13_per_s": {"at_400_°C": {"log10_of_hops_per_s": {"r²SCAN": -3.7, "HSE06": -2.3, "PBEsol": -2.4}, "factor_at_1_GPa_of_pressure": {"r²SCAN": 0.26, "HSE06": 0.26, "PBEsol": 0.27}, "range_of_the_methods_in_decades": 1.3}}}, "agreement_of_the_methods": "Each of the defect's volumes and slopes has 3 methods. Of the 14 that aren't close to zero, they agree on every sign, and their range is a median 9% of the largest size.", "series_in_r²SCAN": {"hydrostatic_pressure": {"volume_change_%": [-1.5, 0.0, 1.5], "pressure_GPa": [1.39, 0.0, -1.29], "lowest_form": {"mean_distance_from_Ni_to_its_6_nearest_F_Å": [2.061, 2.058, 2.054]}, "saddle": {"mean_distance_from_Ni_to_its_4_nearest_F_Å": [1.925, 1.929, 1.932]}, "barrier_eV": [2.333, 2.226, 2.124]}, "biaxial_strain_on_(0 0 1)_unless_another_is_named": {"strain_%": [-2.0, -1.0, 0.0, 1.0, 2.0], "stress_GPa": [-4.1, -1.99, 0.0, 1.87, 3.64], "volume_change_per_unit_strain": 1.44, "lowest_form": {"mean_distance_from_Ni_to_its_6_nearest_F_Å": [2.063, 2.06, 2.058, 2.054, 2.05]}, "saddle": {"plane": ["(1 0 0)", "(1 0 0)", null, "(0 1 0)", "(0 1 0)"], "mean_distance_from_Ni_to_its_4_nearest_F_Å": [1.924, 1.927, 1.929, 1.933, 1.937]}, "barrier_eV": [2.321, 2.277, 2.226, 2.096, 1.959]}, "uniaxial_stress_along_[1 1 0]_unless_another_is_named": {"strain_%": [-1.0, 0.0, 1.0], "stress_GPa": [-1.04, 0.0, 1.02], "volume_change_per_unit_strain": 0.38, "lowest_form": {"direction": ["[1 -1 0]", null, "[1 1 0]"], "mean_distance_from_Ni_to_its_6_nearest_F_Å": [2.054, 2.058, 2.052]}, "saddle": {"direction": ["[1 0 -1]", null, "[1 0 1]"], "mean_distance_from_Ni_to_its_4_nearest_F_Å": [1.928, 1.929, 1.93]}, "barrier_eV": [2.212, 2.226, 2.148]}}, "run_times": ["r²SCAN relaxation and search for lower states of the perfect supercell, in the DFT code (120 atoms): 142 s on 8 vCPUs (AMD EPYC).", "r²SCAN relaxation and search for lower states, in the DFT code (121 atoms): 276 s on 8 vCPUs (AMD EPYC 9755).", "r²SCAN relaxations and searches for lower states under strain of the perfect supercell, in the DFT code, 8 runs (120 atoms): 189 to 493 s each on 8 vCPUs (AMD EPYC, Intel Xeon).", "r²SCAN relaxations and searches for lower states under strain, in the DFT code (121 atoms): 2,708 s on 8 vCPUs (AMD EPYC 9755).", "r²SCAN saddle search and search for lower states, in the DFT code (121 atoms): 1,804 s on 8 vCPUs (AMD EPYC 9755).", "r²SCAN saddle searches and searches for lower states under strain, in the DFT code (121 atoms): 2,934 s on 8 vCPUs (AMD EPYC 9755).", "HSE06 relaxation and search for lower states of the perfect supercell, in the DFT code (120 atoms): 22 s on one H200.", "HSE06 relaxation and search for lower states, in the DFT code (121 atoms): 25 s on one H100.", "HSE06 saddle search and search for lower states, in the DFT code (121 atoms): 45 s on one H100.", "PBEsol relaxation and search for lower states of the perfect supercell, in the DFT code (120 atoms): 75 s on 8 vCPUs (AMD EPYC).", "PBEsol relaxation and search for lower states, in the DFT code (121 atoms): 218 s on 8 vCPUs (AMD EPYC 9755).", "PBEsol saddle search and search for lower states, in the DFT code (121 atoms): 229 s on 8 vCPUs (AMD EPYC 9755)."]}